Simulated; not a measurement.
{"formula": "CsRbSe2", "space_group": "P-62m", "property": "spin–orbit splittings at the band edges", "method": {"name": "r²SCAN with spin–orbit coupling", "program": "dft", "known_error": "In our tests on 11 semiconductors with no atom heavier than tellurium, r²SCAN's split-off energies were typically 5% under the measured ones (in Carrier and Wei, arXiv:cond-mat/0403409), while its gaps are usually too narrow, and its spin splittings have had only one test against measurement (Sakano et al., arXiv:1205.3005)."}, "notes": ["The bands, and so the gap, were made self-consistent with spin–orbit coupling, with no atom moved.", "The remaining notes are on the crystal's structure and ground state.", "The gap in r²SCAN+rVV10 is typically 20 to 30% too narrow, by our tests."], "structure": {"cell": {"a": 9.441, "c": 6.386}, "sites": [["Cs", "3f", 0.3571, 0, 0], ["Rb", "3g", 0.6881, 0, 0.5], ["Se", "2e", 0, 0, 0.1887], ["Se", "4h", "1/3", "2/3", 0.3118]], "relaxed_in": "r²SCAN+rVV10", "starting_structure": "a calculated one from the Open Quantum Materials Database"}, "values": {"r²SCAN_gap_without_the_coupling_eV": 1.37, "r²SCAN_gap_with_the_coupling_eV": 1.26, "valence_top_at": "Γ", "conduction_bottom_at": "A", "valence_spin_splitting_meV": 0, "valence_spin_splitting_coefficient_α_eV_Å": "under 0.05", "conduction_spin_splitting_meV": 0, "conduction_spin_splitting_coefficient_α_eV_Å": "under 0.05"}, "ground_state": {"method": "r²SCAN+rVV10", "program": "dft", "energy_above_hull_meV_per_atom": 24, "magnetic_order": "none"}, "notes_on_the_results": {"notes": ["Without the coupling, neither edge is a threefold level that lies clear of the other bands, so no split-off energy is given.", "Spins at the valence edge: the band's two branches lie within 1 meV of each other. Near Γ they have no splitting that is linear in k, or one with a coefficient under 0.05 eV Å. The fit gives about 0.013, which is too small to be resolved here.", "Spins at the conduction edge: the band's two branches lie within 1 meV of each other. Near A they have no splitting that is linear in k, or one with a coefficient under 0.05 eV Å."]}, "run_times": {"this_property": ["r²SCAN single point, 2 runs (12 atoms): 21 s (36 k-points) and 23 s (96 k-points) on 4 vCPUs (Intel Xeon).", "r²SCAN single point with band energies (12 atoms, 36 k-points, bands at 44 k-points): 20 s on 16 vCPUs (Intel Xeon).", "r²SCAN single point with band energies (12 atoms, 36 k-points, bands at 23 k-points): 63 s on 4 vCPUs (Intel Xeon).", "r²SCAN+SOC single point with band energies (12 atoms, 36 k-points, with a search for the band edges over many further k-points): 1.9 min on 16 vCPUs (Intel Xeon).", "Together these used 43 vCPU-minutes."]}}